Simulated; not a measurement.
{"series": "H on the dangling bonds in a stack of Si₃N₄ on Si(001)", "what_changes": "the site", "about": "These values are gathered from the members' own records, and the series may have further members that aren't given here. A pair of members is compared in the methods that have both. The methods disagree on it if two put it in opposite orders, each by more than any stated margin, and it's otherwise too close to tell if one is within that margin. Signs are counted likewise. A percentage is null where the mean size is within the margin. Agreement between methods doesn't show that they're right.", "quantities": [{"quantity": "the binding energy against the free atoms or radicals, in eV, with the Fermi level at mid-gap in Si", "methods_and_checks": ["Plane-wave PAW DFT, with waves that fade out about a cutoff of 510 eV and end at 561, the one k-point (¼, ¼, ¼) and 0.01 eV of Gaussian smearing. The meta-GGA r²SCAN and the screened hybrid HSE06 each relaxed all the atoms, at a fixed lattice. The learned potential PET-MAD proposed the forms. Each defect is in its lowest held charge, and a group such as OH is whole unless a note says otherwise. A layer's band edges are calculated apart, in the same functional on a k-mesh, and lined up by the potential at its inner atoms. They are the bulk material's, and lack a thin layer's confinement, though a monolayer's are those of the lone sheet. A crystal's have r²SCAN's shift from spin–orbit coupling, which nothing else has, and a glass's lie in the tails of its bands. Against 10 measured activation energies of H₂'s reaction with dangling bonds and of the H's loss, with zero-point terms, HSE06 was 0.35 eV off on average (16% of their size). That missed our marks, but beat predicting no change between like cases. The others' mean misses were: HISS 0.36 eV (17%), r²SCAN 0.39 eV (18%). At the Si and Ge of a channel, its barriers counted from H₂ in the gas were on average 0.33 eV too low (21%), and its energies to free an H atom 0.48 eV too high (18%). Some of the measured barriers count from H₂ dissolved in the oxide, which could move that first error by 0.1 eV (6%) either way. Those are all in Si, SiGe, SiC or SiO₂, and no other material's, passivant's or step's energy was checked. r²SCAN's anharmonic X–H stretches were on average 2.6% from 12 measured ones, some of them on free surfaces. That failed our check, as it did no better between like cases than predicting no change. Against 10 measured levels of dangling bonds at Si and SiC under SiO₂, HSE06 was 0.58 eV off on average (28% of the gap). That failed our check, as it did no better between like cases than predicting no change. On Si its +1/0 levels were on average 0.31 eV too low (28%), and its 0/−1 levels 0.13 eV too high (12%). On SiC those of a C adatom over a second-layer C, which may not be the measured centre, were 2.01 eV too high (62%). Against 46 measured levels of main-group defects in bulk crystals, placed in the middle of such stacks' channels, HSE06 gave a value for 43, and was 0.13 eV off on average (7% of the gap). That missed our marks, but beat predicting no change between like cases. Against 24 measured levels of transition metals placed likewise, HSE06 was 0.18 eV off on average (13% of the gap). That passed our check. Against 9 measured levels in insulators, which are less surely assigned, HSE06 gave a value for 7, and was 0.54 eV off on average (8% of the insulator's calculated gap), mostly too low. That missed our marks, but beat predicting no change between like cases. Against 36 measured valence offsets at insulators, HSE06 was 0.73 eV off on average (36% of their size), mostly too low. That missed our marks, but beat predicting no change between like cases. HSE06's isotropic hyperfine couplings were a median of 22% from 9 measured ones. That missed our marks, but beat predicting no change between like cases. For Si₃N₄ on Si(001), the HSE06 barrier for holes from Si into amorphous Si₃N₄, as a mean over its interfaces, is 0.43 eV (23%) under the median of 5 laboratories' measurements. For Si₃N₄ on Si(001), the HSE06 barrier for electrons from the valence edge of Si into amorphous Si₃N₄, as a mean over its interfaces, is 0.20 eV (6%) under one laboratory's measurement. At the nitride's K centre (a dangling bond on Si with three N behind it), HSE06 had the neutral's spin on that Si, as measured, at 6 of 6 sites, and the measured negative U at 2 of 6 sites (with no value at 1). The mean of its two levels was 1.22 eV too low (27% of the gap). This is no independent check. "], "members": [{"member": "a dangling bond on N, backed by two Si, at H126, 0.1 Å into the amorphous Si₃N₄ from interface 2, Si(001) under Si₃N₄", "note": "At mid-gap HSE06 has the charge −1 when bare, and 0 with the passivant.", "HSE06": 4.23, "HISS": 4.42, "r²SCAN": 4.07}, {"member": "a dangling bond on N, backed by two Si, at H128, 0.7 Å into the Si from interface 1, Si(001) under Si₃N₄", "note": "At mid-gap HSE06 has the charge −1 when bare, and 0 with the passivant. With the passivant: In HSE06 these atoms have left their sites in the clean stack, by up to 2.0 Å: in charge +2, N201 and N218. The energies and levels of such a charge include that rearrangement.", "HSE06": 3.69, "HISS": 3.84, "r²SCAN": 3.53}, {"member": "a dangling bond on N, backed by two Si, at H130, 4.4 Å into the amorphous Si₃N₄ from interface 1, Si(001) under Si₃N₄", "note": "At mid-gap HSE06 has the charge −1 when bare, and 0 with the passivant.", "HSE06": 3.95, "HISS": 4.12, "r²SCAN": 3.84}, {"member": "a dangling bond on N, backed by two Si, at H132, 0.1 Å into the Si from interface 2, Si(001) under Si₃N₄", "note": "At mid-gap HSE06 has the charge −1 when bare, and 0 with the passivant.", "HSE06": 3.75, "HISS": 3.94, "r²SCAN": 3.63}, {"member": "a dangling bond on N, backed by two Si, at H134, 0.4 Å into the amorphous Si₃N₄ from interface 1, Si(001) under Si₃N₄", "note": "Bare: In HSE06's charge +1 and 0 every held start rebonded, so that the defect left the site at which it was made, or spread into the glass. A level to a charge that stayed includes that rearrangement, which needn't be undone when the carrier returns. Bare: In HSE06's charge −1 one of the stack's own H atoms has left its bond (N141–H142), which makes another defect. Its energy and levels include that reaction.", "HSE06": 3.31, "HISS": 3.32, "r²SCAN": 3.22}, {"member": "a dangling bond on N, backed by two Si, at H136, 0.6 Å into the amorphous Si₃N₄ from interface 2, Si(001) under Si₃N₄", "note": "At mid-gap HSE06 has the charge −1 when bare, and 0 with the passivant.", "HSE06": 3.34, "HISS": 3.49, "r²SCAN": 3.22}, {"member": "a dangling bond on N, backed by two Si, at H138, 4.1 Å into the amorphous Si₃N₄ from interface 2, Si(001) under Si₃N₄", "note": "At mid-gap HSE06 has the charge −1 when bare, and 0 with the passivant.", "HSE06": 3.75, "HISS": 3.9, "r²SCAN": 3.61}, {"member": "a dangling bond on N, backed by two Si, at H140, 4.2 Å into the amorphous Si₃N₄ from interface 2, Si(001) under Si₃N₄", "note": "At mid-gap HSE06 has the charge −1 when bare, and 0 with the passivant.", "HSE06": 3.92, "HISS": 4.08, "r²SCAN": 3.8}, {"member": "a dangling bond on N, backed by two Si, at H142, 3.4 Å into the amorphous Si₃N₄ from interface 1, Si(001) under Si₃N₄", "note": "At mid-gap HSE06 has the charge −1 when bare, and 0 with the passivant.", "HSE06": 3.66, "HISS": 3.83, "r²SCAN": 3.55}, {"member": "a dangling bond on N, backed by two Si, at H144, 3.1 Å into the amorphous Si₃N₄ from interface 1, Si(001) under Si₃N₄", "note": "At mid-gap HSE06 has the charge −1 when bare, and 0 with the passivant.", "HSE06": 4.05, "HISS": 4.22, "r²SCAN": 3.91}, {"member": "a dangling bond on N, backed by two Si, at H146, 1.4 Å into the amorphous Si₃N₄ from interface 2, Si(001) under Si₃N₄", "note": "At mid-gap HSE06 has the charge −1 when bare, and 0 with the passivant.", "HSE06": 3.95, "HISS": 4.14, "r²SCAN": 3.82}, {"member": "a dangling bond on N, backed by two Si, at H148, 3.3 Å into the amorphous Si₃N₄ from interface 2, Si(001) under Si₃N₄", "note": "At mid-gap HSE06 has the charge −1 when bare, and 0 with the passivant.", "HSE06": 3.97, "HISS": 4.14, "r²SCAN": 3.84}, {"member": "a dangling bond on N, backed by two Si, at H150, 3.1 Å into the amorphous Si₃N₄ from interface 1, Si(001) under Si₃N₄", "note": "At mid-gap HSE06 has the charge −1 when bare, and 0 with the passivant.", "HSE06": 3.84, "HISS": 3.98, "r²SCAN": 3.71}, {"member": "a dangling bond on N, backed by two Si, at H152, 0.6 Å into the Si from interface 1, Si(001) under Si₃N₄", "note": "At mid-gap HSE06 has the charge −1 when bare, and 0 with the passivant.", "HSE06": 3.8, "HISS": 3.98, "r²SCAN": 3.66}], "agreement": {"margin": 0.05, "all methods": {"on_each_member's_sign": {"agree": 14, "disagree": 0}, "on_each_pair's_order": {"agree": 78, "disagree": 0, "too_close_to_tell": 13}}, "HISS against HSE06": {"on_each_member's_sign": {"agree": 14, "disagree": 0}, "on_each_pair's_order": {"agree": 78, "disagree": 0, "too_close_to_tell": 13}, "mean_difference": 0.156, "mean_absolute_difference_as_percent_of_the_mean_size": 4.1, "mean_absolute_difference_in_changes_between_members_as_percent_of_their_mean_size": 13.8}, "r²SCAN against HSE06": {"on_each_member's_sign": {"agree": 14, "disagree": 0}, "on_each_pair's_order": {"agree": 79, "disagree": 0, "too_close_to_tell": 12}, "mean_difference": -0.129, "mean_absolute_difference_as_percent_of_the_mean_size": 3.4, "mean_absolute_difference_in_changes_between_members_as_percent_of_their_mean_size": 7.7}}}, {"quantity": "the energy that passivation takes up, in eV, with atoms exchanged with their elements and the Fermi level at mid-gap in Si", "methods_and_checks": ["Plane-wave PAW DFT, with waves that fade out about a cutoff of 510 eV and end at 561, the one k-point (¼, ¼, ¼) and 0.01 eV of Gaussian smearing. The meta-GGA r²SCAN and the screened hybrid HSE06 each relaxed all the atoms, at a fixed lattice. The learned potential PET-MAD proposed the forms. Each defect is in its lowest held charge, and a group such as OH is whole unless a note says otherwise. A layer's band edges are calculated apart, in the same functional on a k-mesh, and lined up by the potential at its inner atoms. They are the bulk material's, and lack a thin layer's confinement, though a monolayer's are those of the lone sheet. A crystal's have r²SCAN's shift from spin–orbit coupling, which nothing else has, and a glass's lie in the tails of its bands. Against 10 measured activation energies of H₂'s reaction with dangling bonds and of the H's loss, with zero-point terms, HSE06 was 0.35 eV off on average (16% of their size). That missed our marks, but beat predicting no change between like cases. The others' mean misses were: HISS 0.36 eV (17%), r²SCAN 0.39 eV (18%). At the Si and Ge of a channel, its barriers counted from H₂ in the gas were on average 0.33 eV too low (21%), and its energies to free an H atom 0.48 eV too high (18%). Some of the measured barriers count from H₂ dissolved in the oxide, which could move that first error by 0.1 eV (6%) either way. Those are all in Si, SiGe, SiC or SiO₂, and no other material's, passivant's or step's energy was checked. r²SCAN's anharmonic X–H stretches were on average 2.6% from 12 measured ones, some of them on free surfaces. That failed our check, as it did no better between like cases than predicting no change. Against 10 measured levels of dangling bonds at Si and SiC under SiO₂, HSE06 was 0.58 eV off on average (28% of the gap). That failed our check, as it did no better between like cases than predicting no change. On Si its +1/0 levels were on average 0.31 eV too low (28%), and its 0/−1 levels 0.13 eV too high (12%). On SiC those of a C adatom over a second-layer C, which may not be the measured centre, were 2.01 eV too high (62%). Against 46 measured levels of main-group defects in bulk crystals, placed in the middle of such stacks' channels, HSE06 gave a value for 43, and was 0.13 eV off on average (7% of the gap). That missed our marks, but beat predicting no change between like cases. Against 24 measured levels of transition metals placed likewise, HSE06 was 0.18 eV off on average (13% of the gap). That passed our check. Against 9 measured levels in insulators, which are less surely assigned, HSE06 gave a value for 7, and was 0.54 eV off on average (8% of the insulator's calculated gap), mostly too low. That missed our marks, but beat predicting no change between like cases. Against 36 measured valence offsets at insulators, HSE06 was 0.73 eV off on average (36% of their size), mostly too low. That missed our marks, but beat predicting no change between like cases. HSE06's isotropic hyperfine couplings were a median of 22% from 9 measured ones. That missed our marks, but beat predicting no change between like cases. For Si₃N₄ on Si(001), the HSE06 barrier for holes from Si into amorphous Si₃N₄, as a mean over its interfaces, is 0.43 eV (23%) under the median of 5 laboratories' measurements. For Si₃N₄ on Si(001), the HSE06 barrier for electrons from the valence edge of Si into amorphous Si₃N₄, as a mean over its interfaces, is 0.20 eV (6%) under one laboratory's measurement. At the nitride's K centre (a dangling bond on Si with three N behind it), HSE06 had the neutral's spin on that Si, as measured, at 6 of 6 sites, and the measured negative U at 2 of 6 sites (with no value at 1). The mean of its two levels was 1.22 eV too low (27% of the gap). This is no independent check. "], "members": [{"member": "a dangling bond on N, backed by two Si, at H126, 0.1 Å into the amorphous Si₃N₄ from interface 2, Si(001) under Si₃N₄", "note": "At mid-gap HSE06 has the charge −1 when bare, and 0 with the passivant.", "HSE06": -1.96, "HISS": -2.16, "r²SCAN": -1.74}, {"member": "a dangling bond on N, backed by two Si, at H128, 0.7 Å into the Si from interface 1, Si(001) under Si₃N₄", "note": "At mid-gap HSE06 has the charge −1 when bare, and 0 with the passivant. With the passivant: In HSE06 these atoms have left their sites in the clean stack, by up to 2.0 Å: in charge +2, N201 and N218. The energies and levels of such a charge include that rearrangement.", "HSE06": -1.42, "HISS": -1.58, "r²SCAN": -1.2}, {"member": "a dangling bond on N, backed by two Si, at H130, 4.4 Å into the amorphous Si₃N₄ from interface 1, Si(001) under Si₃N₄", "note": "At mid-gap HSE06 has the charge −1 when bare, and 0 with the passivant.", "HSE06": -1.69, "HISS": -1.86, "r²SCAN": -1.5}, {"member": "a dangling bond on N, backed by two Si, at H132, 0.1 Å into the Si from interface 2, Si(001) under Si₃N₄", "note": "At mid-gap HSE06 has the charge −1 when bare, and 0 with the passivant.", "HSE06": -1.49, "HISS": -1.68, "r²SCAN": -1.3}, {"member": "a dangling bond on N, backed by two Si, at H134, 0.4 Å into the amorphous Si₃N₄ from interface 1, Si(001) under Si₃N₄", "note": "Bare: In HSE06's charge +1 and 0 every held start rebonded, so that the defect left the site at which it was made, or spread into the glass. A level to a charge that stayed includes that rearrangement, which needn't be undone when the carrier returns. Bare: In HSE06's charge −1 one of the stack's own H atoms has left its bond (N141–H142), which makes another defect. Its energy and levels include that reaction.", "HSE06": -1.05, "HISS": -1.06, "r²SCAN": -0.88}, {"member": "a dangling bond on N, backed by two Si, at H136, 0.6 Å into the amorphous Si₃N₄ from interface 2, Si(001) under Si₃N₄", "note": "At mid-gap HSE06 has the charge −1 when bare, and 0 with the passivant.", "HSE06": -1.07, "HISS": -1.23, "r²SCAN": -0.89}, {"member": "a dangling bond on N, backed by two Si, at H138, 4.1 Å into the amorphous Si₃N₄ from interface 2, Si(001) under Si₃N₄", "note": "At mid-gap HSE06 has the charge −1 when bare, and 0 with the passivant.", "HSE06": -1.49, "HISS": -1.64, "r²SCAN": -1.28}, {"member": "a dangling bond on N, backed by two Si, at H140, 4.2 Å into the amorphous Si₃N₄ from interface 2, Si(001) under Si₃N₄", "note": "At mid-gap HSE06 has the charge −1 when bare, and 0 with the passivant.", "HSE06": -1.65, "HISS": -1.82, "r²SCAN": -1.46}, {"member": "a dangling bond on N, backed by two Si, at H142, 3.4 Å into the amorphous Si₃N₄ from interface 1, Si(001) under Si₃N₄", "note": "At mid-gap HSE06 has the charge −1 when bare, and 0 with the passivant.", "HSE06": -1.39, "HISS": -1.56, "r²SCAN": -1.21}, {"member": "a dangling bond on N, backed by two Si, at H144, 3.1 Å into the amorphous Si₃N₄ from interface 1, Si(001) under Si₃N₄", "note": "At mid-gap HSE06 has the charge −1 when bare, and 0 with the passivant.", "HSE06": -1.78, "HISS": -1.96, "r²SCAN": -1.57}, {"member": "a dangling bond on N, backed by two Si, at H146, 1.4 Å into the amorphous Si₃N₄ from interface 2, Si(001) under Si₃N₄", "note": "At mid-gap HSE06 has the charge −1 when bare, and 0 with the passivant.", "HSE06": -1.68, "HISS": -1.88, "r²SCAN": -1.48}, {"member": "a dangling bond on N, backed by two Si, at H148, 3.3 Å into the amorphous Si₃N₄ from interface 2, Si(001) under Si₃N₄", "note": "At mid-gap HSE06 has the charge −1 when bare, and 0 with the passivant.", "HSE06": -1.71, "HISS": -1.88, "r²SCAN": -1.5}, {"member": "a dangling bond on N, backed by two Si, at H150, 3.1 Å into the amorphous Si₃N₄ from interface 1, Si(001) under Si₃N₄", "note": "At mid-gap HSE06 has the charge −1 when bare, and 0 with the passivant.", "HSE06": -1.57, "HISS": -1.72, "r²SCAN": -1.37}, {"member": "a dangling bond on N, backed by two Si, at H152, 0.6 Å into the Si from interface 1, Si(001) under Si₃N₄", "note": "At mid-gap HSE06 has the charge −1 when bare, and 0 with the passivant.", "HSE06": -1.54, "HISS": -1.72, "r²SCAN": -1.32}], "agreement": {"margin": 0.05, "all methods": {"on_each_member's_sign": {"agree": 14, "disagree": 0}, "on_each_pair's_order": {"agree": 78, "disagree": 0, "too_close_to_tell": 13}}, "HISS against HSE06": {"on_each_member's_sign": {"agree": 14, "disagree": 0}, "on_each_pair's_order": {"agree": 79, "disagree": 0, "too_close_to_tell": 12}, "mean_difference": -0.161, "mean_absolute_difference_as_percent_of_the_mean_size": 10.5, "mean_absolute_difference_in_changes_between_members_as_percent_of_their_mean_size": 14.0}, "r²SCAN against HSE06": {"on_each_member's_sign": {"agree": 14, "disagree": 0}, "on_each_pair's_order": {"agree": 79, "disagree": 0, "too_close_to_tell": 12}, "mean_difference": 0.199, "mean_absolute_difference_as_percent_of_the_mean_size": 13.0, "mean_absolute_difference_in_changes_between_members_as_percent_of_their_mean_size": 6.8}}}]}